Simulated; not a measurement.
{"formula": "NdMoO4Br", "space_group": "P-1", "property": "point defect", "of": {"defect": "Mg on Nd's site", "site": ["Nd", "2i", 0.1428, 0.1256, 0.731]}, "method": {"name": "HSE06 supercell at one k-point, with the atoms held where r²SCAN left them after a search in PBEsol, and corrected for its size", "program": "VASP 6.6.1, with our DFT code for the band gap and the permittivities, and pydefect 0.10.1 for the correction", "known_error": "Only two deep acceptors' levels were checked, which were 0.06 and 0.13 eV deeper than measured; it binds localised holes less deeply than our study in r²SCAN, by up to 2 eV in the widest gaps."}, "notes": ["Charges from +1 to −1 were calculated, in a supercell of 56 atoms whose images lie 10.0 Å apart. There, at one mean-value k-point, away from Γ, VASP relaxed eleven defect structures with PBEsol, and then, with r²SCAN, the best at each charge that the defect held. A relaxation stops, often at its first step in the second functional, once it is predicted to gain under 4 meV more in the first or 8 meV in the second, and that gain is counted. One that runs out of steps may have up to 50 meV left. The size correction (after Kumagai and Oba) uses a static permittivity of 8.5 to 10.4 by axis. Of two sites it is on the one that is lowest at a charge of −1, by 0.08 eV in PBEsol. Its other charges were started only there, and on another site its levels may differ.", "This Mg has no valence electron left to give once the defect's charge is −1, so at +1 the further holes are on the host's atoms. Only the nearest neighbours are listed, so longer bonds may be left out.", "The remaining notes are on the crystal's structure and ground state.", "Nd is calculated as trivalent, with its 4f electrons held in the core, so their moment and levels are left out. Its PAW file is pslibrary's, regenerated with an added f projector that was set by agreement with VASP.", "The gap in r²SCAN is usually too narrow, but the 4f levels that are left out, above all Pr's and Tb's, can really lie inside a wide gap, and make the real one narrower still."], "caution": "Some of these results are doubtful; see the notes after them.", "structure": {"cell": {"a": 6.975, "b": 7.435, "c": 11.295, "alpha": 106.49, "beta": 106.85, "gamma": 92.25}, "sites": [["Nd", "2i", 0.1032, 0.3577, 0.2319], ["Nd", "2i", 0.1428, 0.1256, 0.731], ["Mo", "2i", 0.2343, 0.8191, 0.1341], ["Mo", "2i", 0.2745, 0.5895, 0.6314], ["O", "2i", 0.109, 0.021, 0.1794], ["O", "2i", 0.1246, 0.6628, 0.1994], ["O", "2i", 0.1635, 0.7932, 0.6972], ["O", "2i", 0.1761, 0.7326, 0.9652], ["O", "2i", 0.1815, 0.509, 0.4612], ["O", "2i", 0.19, 0.4295, 0.7025], ["O", "2i", 0.4629, 0.3683, 0.3218], ["O", "2i", 0.4957, 0.8685, 0.2066], ["Br", "2i", 0.2449, 0.0338, 0.4827], ["Br", "2i", 0.3056, 0.288, 0.0196]], "relaxed_in": "r²SCAN", "starting_structure": "a calculated one from the Materials Project"}, "values": {"host_band_gap_eV": 3.06, "stable_charges": [1, 0, -1], "further_charges_may_be_stable": true, "transition_levels": [{"charges": "+1/0", "above_valence_band_eV": 0.74, "below_conduction_band_eV": 2.32}, {"charges": "0/-1", "above_valence_band_eV": 0.89, "below_conduction_band_eV": 2.17}]}, "ground_state": {"method": "r²SCAN", "program": "our DFT code", "energy_above_hull_meV_per_atom": 0, "magnetic_order_without_4f_moments": "none"}, "notes_on_the_results": {"notes": ["VASP then ran HSE06 on three of the defect's structures and on the perfect cell, with the atoms held. Those are the states that were stable in r²SCAN or might become so, and the hybrid hasn't tested any other charge. The valence-band top is the perfect cell's highest level, moved by r²SCAN's step from its k-point to the true top, and the gap of 3.1 eV is HSE06's by our DFT code. The 4f electrons of Nd are held in the core, so any band edge, level or trapping that they would bring is left out.", "As the Fermi level rises through the gap, the defect's charge goes from +1 to 0, then −1. (+1/0) lies 0.74 eV above the valence-band top and 2.32 eV below the conduction-band bottom. (0/−1) lies 0.89 eV above the valence-band top and 2.17 eV below the conduction-band bottom.", "Counting from the valence-band top, the study from r²SCAN's energies, in the same gap, has (0/−1) at 1.50 eV. That study's energy at a charge of 0 isn't plain r²SCAN's, whose self-interaction tends to spread a carrier. The trapped hole's energy is taken from its orbital, as calculated in the same structure without that carrier.", "At a charge of −1, it has 3 O at 2.04 to 2.19 Å and 3 Br at 2.65 to 3.02 Å, where Nd had 5 O at 2.39 to 2.64 Å and 3 Br at 2.98 Å (of which 2 O are now 3.34 to 3.50 Å away), and lies 0.6 Å off the site. At a charge of 0, with one unpaired electron and 89% of the atoms' spin on two Br, it has 3 O at 1.99 to 2.22 Å and 3 Br at 2.66 to 2.91 Å, where Nd had 5 O at 2.39 to 2.64 Å and 3 Br at 2.98 Å (of which 2 O are now 3.16 to 3.33 Å away), and lies 0.5 Å off the site. At a charge of +1, it has 3 O at 1.97 to 2.30 Å and 2 Br at 2.55 to 2.67 Å, where Nd had 5 O at 2.39 to 2.64 Å and 3 Br at 2.98 Å (of which 2 O are now 2.89 to 3.21 Å away and 1 Br is now 3.35 Å away), and lies 0.6 Å off the site, and one Br atom has moved 1.7 Å off its site, and two Br have formed a bond of 2.49 Å.", "With self-interaction taken out, the study in r²SCAN traps a hole 1.50 eV from the valence-band top, at a charge of 0. Methods can differ by half an eV or more on such a carrier, even on one structure.", "No starting structure put a second hole into the first one's distortion, so a state with two may lie lower than any here, which would deepen its level or add one.", "The charge 0 is stable by only 0.08 eV, which is within this method's error, so it may not be stable at all. In the study in r²SCAN, the last hole at a charge of +1 is bound hardly more deeply, if at all, than one that traps itself in the perfect crystal, which gains 0.77 eV with its self-interaction avoided. So it may belong or pass to the host, and that charge may not be stable. In such a compound of Mo, HSE06's gap may be too wide as well as too narrow, and the levels' depths err with it.", "Another form of this crystal is 2 meV per atom lower, so this one may be unstable to a distortion that this supercell can't hold."]}, "run_times": {"this_property": ["Our DFT code, r²SCAN single point (28 atoms, 24 k-points): 8 s on 16 vCPUs (AMD EPYC).", "Our DFT code, HSE06 single point with band energies (28 atoms, 24 k-points, bands at 3 k-points): 5.3 min on 32 vCPUs (Intel Xeon).", "Our DFT code, r²SCAN single point with band energies (28 atoms, 48 k-points, bands at 4 k-points): 14 s on 16 vCPUs (AMD EPYC).", "Our DFT code, r²SCAN DFPT Γ-point phonons, permittivity and Born charges with their ground state (28 atoms, 36 k-points, 144-point k-mesh for the field's response in a reduced basis): 98 min on 16 vCPUs (AMD EPYC).", "pydefect, finite-size charge corrections, 20 runs: 2 to 3 s each on 4 vCPUs, summing to 42 s.", "Its runs, timed or not, include those on the perfect crystal, and the semilocal search for the defect's structures."]}}